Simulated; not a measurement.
{"formula": "CaLaCrSnO6", "space_group": "Pc", "property": "electronic permittivity and Born charges", "method": {"name": "HSE06 perturbation theory, with the ions held, on the structure from r²SCAN+U (U = 1 eV on Cr), in its magnetic order", "program": "dft", "known_error": "In our tests of HSE06 on 15 magnetic insulators, beside four in which it gave no value or didn't finish, the electronic permittivity was typically 6% from the measured one, and no crystal's mean error was much over 10%, except in two compounds of Eu, whose values were 20 and 51% too high."}, "notes": ["The indices and the reflectance, at normal incidence, hold well below the gap and above the vibrations, and the polarisability is by Clausius and Mossotti's relation. A single permittivity is a mean over directions, and the single index and the reflectance follow from the mean electronic permittivity. The principal indices are listed lowest first, and the birefringence is their spread.", "Tensors have x along a and y in the plane of a and b, and a Born tensor is that of the atom at its site's listed position, with a row for each direction of the field. An element's sites are numbered in the structure's order.", "The structure's stability wasn't tested in HSE06.", "The values leave out spin–orbit coupling.", "The remaining notes are on the crystal's structure and ground state.", "In our tests on oxides, the gap in r²SCAN with a U missed measured ones by 0.5 eV on average, and was about as often too wide as too narrow.", "r²SCAN+U can choose the wrong magnetic order, or give one to a crystal that really has none."], "structure": {"cell": {"a": 5.531, "b": 5.615, "c": 9.597, "beta": 124.97}, "sites": [["Ca", "2a", 0, 0.2024, 0], ["La", "2a", 0.4782, 0.287, 0.4991], ["Cr", "2a", 0.2375, 0.2501, 0.7501], ["Sn", "2a", 0.7362, 0.2501, 0.2484], ["O", "2a", 0.0748, 0.035, 0.294], ["O", "2a", 0.3906, 0.4597, 0.2013], ["O", "2a", 0.4785, 0.0417, 0.7052], ["O", "2a", 0.5758, 0.2722, 0.9956], ["O", "2a", 0.909, 0.2225, 0.5031], ["O", "2a", 0.9938, 0.4536, 0.7973]], "relaxed_in": "r²SCAN+U (U = 1 eV on Cr)", "starting_structure": "a calculated one from the Alexandria database"}, "values": {"electronic_permittivity": 4.26, "refractive_index": 2.06, "principal_refractive_indices": [2.058, 2.064, 2.072], "birefringence": 0.013, "reflectance_below_the_gap": 0.121, "electronic_polarisability_Å3_per_formula_unit": 15.2, "electronic_permittivity_tensor": [[4.29, 0, 0], [0, 4.26, 0], [0, 0, 4.24]], "born_charges_e": [{"site": "Ca", "mean": 2.46, "tensor": [[2.51, 0.12, -0.01], [0.07, 2.46, -0.02], [0, -0.03, 2.39]]}, {"site": "La", "mean": 4.18, "tensor": [[4.34, 0.25, -0.02], [0.27, 4.14, -0.03], [0, -0.05, 4.07]]}, {"site": "Cr", "mean": 3.35, "tensor": [[3.35, 0.17, -0.24], [-0.06, 3.35, 0.09], [0.14, 0.09, 3.35]]}, {"site": "Sn", "mean": 4.41, "tensor": [[4.4, 0.18, 0.28], [-0.08, 4.42, -0.08], [-0.14, -0.1, 4.41]]}, {"site": "O1", "mean": -2.43, "tensor": [[-2.5, 0.56, -0.13], [0.57, -2.81, -0.39], [-0.16, -0.38, -1.99]]}, {"site": "O2", "mean": -2.36, "tensor": [[-2.47, 0.57, 0.3], [0.58, -2.65, 0.06], [0.32, 0.06, -1.97]]}, {"site": "O3", "mean": -2.44, "tensor": [[-2.63, 0.55, 0.24], [0.61, -2.68, 0.26], [0.28, 0.29, -1.99]]}, {"site": "O4", "mean": -2.36, "tensor": [[-1.8, 0.13, -0.14], [0.16, -2.13, -0.04], [-0.13, -0.02, -3.14]]}, {"site": "O5", "mean": -2.44, "tensor": [[-2.54, 0.16, -0.09], [0.16, -1.62, -0.06], [-0.12, -0.03, -3.16]]}, {"site": "O6", "mean": -2.36, "tensor": [[-2.65, 0.6, -0.19], [0.58, -2.48, -0.18], [-0.17, -0.18, -1.96]]}]}, "ground_state": {"method": "r²SCAN+U", "program": "dft", "energy_above_hull_meV_per_atom": 33, "magnetic_order": "ferromagnetic"}, "notes_on_the_results": {"notes": ["The remaining notes are on the crystal's structure and ground state.", "The gap depends on the magnetic order: on the k-points of the final runs in r²SCAN+U, an order with opposed spins at +1.3 meV per Cr has a gap about 0.3 eV wider than the given order's."]}, "run_times": {"this_property": ["HSE06 single point (20 atoms, 24 k-points, spin-polarised): 57 s on 16 vCPUs (AMD EPYC).", "HSE06 DFPT permittivity and Born charges with their ground state (20 atoms, 24 k-points, further k-points of its own for the field's response, spin-polarised): 4.8 min on 32 vCPUs (AMD EPYC).", "Together these used 2.8 vCPU-hours."]}}